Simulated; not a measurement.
{"formula": "Tl8HgO4", "space_group": "C2/m", "property": "electric field gradients and quadrupole couplings", "method": {"name": "r²SCAN+rVV10", "program": "dft", "known_error": "These runs use's own PAW data, which differ from the ground state's."}, "notes": ["The gradients are for atoms at rest. Vzz is the tensor's principal value of largest size. A coupling is the size of eQVzz/h, for the isotope's tabulated quadrupole moment Q (Stone, IAEA, INDC(NDS)-0833, 2021). A site's number counts its element's sites in the structure's order.", "Spin–orbit coupling is left out, which can move the gradients at and beside Tl and Hg. In our tests it moved some heavy elements' by next to nothing, and Bi's in Bi₂Se₃ by over half."], "caution": "The crystal's structure or ground state is in some doubt; see the notes after the results.", "values": {"sites": {"Tl1": {"Vzz_1e21_V_per_m2": -17.0, "asymmetry": 0.26}, "Tl2": {"Vzz_1e21_V_per_m2": -12.4, "asymmetry": 0.48}, "Tl3": {"Vzz_1e21_V_per_m2": -15.0, "asymmetry": 0.57}, "Hg": {"Vzz_1e21_V_per_m2": -5.46, "asymmetry": 0.53, "Vzz_axis": "at 37° to its shortest bond (to Tl)", "isotope": "201Hg", "quadrupole_coupling_size_MHz": 51.1, "highest_NQR_line_MHz": 26.7}, "O1": {"Vzz_1e21_V_per_m2": -1.07, "asymmetry": 0.02, "isotope": "17O", "quadrupole_coupling_size_MHz": 0.664, "highest_NQR_line_MHz": 0.199}, "O2": {"Vzz_1e21_V_per_m2": -1.53, "asymmetry": 0.05, "isotope": "17O", "quadrupole_coupling_size_MHz": 0.95, "highest_NQR_line_MHz": 0.285}}}, "structure": {"cell": {"a": 12.113, "b": 7.036, "c": 9.944, "beta": 126.33}, "sites": [["Tl", "4i", 0.1766, 0, 0.6903], ["Tl", "4i", 0.3259, 0, 0.3087], ["Tl", "8j", 0.075, 0.2573, 0.314], ["Hg", "2a", 0, 0, 0], ["O", "4h", 0, 0.2437, 0.5], ["O", "4i", 0.2405, 0, 0.4868]], "relaxed_in": "r²SCAN+rVV10", "starting_structure": "a calculated one from the Alexandria database"}, "ground_state": {"method": "r²SCAN+rVV10", "program": "dft", "energy_above_hull_meV_per_atom": 58, "magnetic_order": "none"}, "notes_on_the_results": {"notes": ["At Tl1, Tl2, Tl3, O1 and O2, a coarser mesh of k-points may change the gradient by up to a quarter, or by 0.04 × 10²¹ V/m² where it is small.", "We haven't compared a gradient at Tl1, Tl2, Tl3 and Hg with measurement, so the known error doesn't cover it.", "The remaining notes are on the crystal's structure and ground state.", "The ground state's bands, in r²SCAN+rVV10, touch or overlap only slightly, and that functional can close a real gap."]}, "run_times": {"this_property": ["r²SCAN+rVV10 single point with electric field gradients (13 atoms, 567 k-points): 69 s on 4 vCPUs (Intel Xeon).", "r²SCAN+rVV10 single point with electric field gradients on a coarser k-mesh as a check (13 atoms, 245 k-points): 41 s on 4 vCPUs (Intel Xeon).", "Together these used 7.3 vCPU-minutes."]}}